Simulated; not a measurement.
{"material": "PtGa₂ on α-Ga₂O₃(0001)", "family": "contacts to zinc oxide and gallium oxide", "design": {"semiconductor": "alpha-Ga2O3", "face": "(0001)", "contact": "PtGa2"}, "name": "PtGa₂ on α-Ga₂O₃(0001)", "semiconductor": "alpha-Ga2O3", "semiconductor_face": "(0001)", "contact": "PtGa2", "contact_structure": "fluorite type", "contact_space_group": "Fm-3m", "spin": "none, so any magnetic order is left out", "terminating_element": null, "segregated_element": null, "method": "Periodic cells of alternating semiconductor and contact, each with two interfaces and its own orientation of the contact, which takes the strain. The learned potential PET-MAD chose each cell's endings and arrangement. Our DFT code then relaxed all but the semiconductor's middle in r²SCAN (PAW, 480 eV). A barrier joins r²SCAN's Fermi level to the bulk's HSE06 band edges through the electrostatic potential in that middle, with spin–orbit coupling in the valence edge. It and the interface energy are means of the cell's two interfaces. The interface energy is against the bulk semiconductor and the strained contact, whose strain energy is the learned potential's, at the chemical potentials given, which are in the middle of any range that is left free, and against the pure element for any added atoms. That with no reservoir has each cell at the potentials that favour it least, of those that the two crystals allow. A relaxation has settled once its forces are under 0.12 eV/Å and the next step promises under 0.03 eV, or once they are under 0.35 eV/Å and two steps have gained under 0.03 eV.", "check_against_measurements": {"summary": "This method failed its comparison with measurements on such contacts. Against published electron barriers of 28 contacts on ZnO and β-Ga₂O₃, it was 0.57 eV off (root mean square), and 0.28 eV too low on average. The difference between two contacts was 0.75 eV off, which is worse than the 0.25 eV of predicting none, as it makes barriers vary with the metal far more than measured ones do. Compounds and interface energies are unchecked. That comparison came before the search was made to favour stoichiometric faces, and a rerun of most of its cases was still worse than predicting none. The calculated gaps of ZnO and β-Ga₂O₃ are only 2.50 and 4.19 eV, against a measured 3.35 (as quoted in Allen's thesis, University of Canterbury, 2008) and 4.88 (as quoted by Mock et al., Physical Review B 96, 245205, 2017), so hole barriers are probably too low. So these values are this method's, and aren't known to be a real contact's.", "properties": {}}, "notes": ["with one cell, the barrier is that of the arrangement found, and another search could give a different one", "every interface is clean and at 0 K; the search lets the outer 3 to 4 Å of each crystal mix, which for a reactive metal can take up most or all of the contact, as that may be only 11 Å thick", "the search is short and can miss the lowest arrangement, and the barriers have no image lowering or band bending", "the k-mesh is shifted to leave out the zone's centre, so states at a band's very edge aren't sampled; a negative barrier means that the Fermi level lies in the band, and its size is rough", "VASP supplied the band edges' small steps from the k-mesh to the true extrema, and the spin–orbit shift", "in choosing the cells, any more or less O than a stoichiometric face has was priced at whichever end of the semiconductor's range of chemical potentials favours it least"], "electron_barrier_eV": 1.26, "hole_barrier_eV": 3.37, "hse06_band_gap_eV": 4.62, "interface_energy_J_per_m2": 1.24, "interface_energy_with_no_reservoir_J_per_m2": 1.3, "values_are": "means over the cells", "cells_without_a_result": 0, "barrier_standard_error_eV": 0.27, "barrier_standard_error_is": "from the 0.27 eV by which such a contact's cells usually scatter", "chemical_potentials_against_the_elements_eV": {"Ga": -0.47, "O": -3.13, "Pt": -0.95}, "cells": [{"contact_face": "(111)", "contact_strains_percent": [2.9, 2.9], "area_angstrom2": 64.5, "formula": "Ga99O99Pt16", "electron_barrier_eV": 1.26, "hole_barrier_eV": 3.37, "interface_energy_J_per_m2": 1.24, "rough_electron_barriers_at_the_semiconductors_upper_and_lower_faces_from_the_field_in_its_middle_eV": [1.33, 1.19], "k_mesh": [4, 4, 1], "largest_force_eV_per_angstrom": 0.12, "relaxation_settled": true, "thickest_mixed_layer_angstrom": 0.0, "contact_atoms": 50, "contact_atoms_over_3.6_angstrom_from_the_semiconductors": 31, "structure_from_the_learned_potential": {"lattice_angstrom": [[0.0, 8.633, 0.0], [-7.476, -4.317, 0.0], [2.045, -1.244, 38.619]], "species": ["Ga", "Ga", "Ga", "Ga", "Ga", "Ga", "Ga", "Pt", "Ga", "Ga", "Pt", "Pt", "Pt", "Ga", "Ga", "Ga", "Ga", "Ga", "Ga", "O", "O", "O", "O", "O", "O", "O", "O", "O", "Ga", "Ga", "Ga", "Ga", "Ga", "Ga", "O", "O", "O", "O", "O", "O", "O", "O", "O", "Ga", "Ga", "Ga", "Ga", "Ga", "Ga", "O", "O", "O", "O", "O", "O", "O", "O", "O", "Ga", "Ga", "Ga", "Ga", "Ga", "Ga", "O", "O", "O", "O", "O", "O", "O", "O", "O", "Ga", "Ga", "Ga", "Ga", "Ga", "Ga", "O", "O", "O", "O", "O", "O", "O", "O", "O", "Ga", "Ga", "Ga", "Ga", "Ga", "Ga", "O", "O", "O", "O", "O", "O", "O", "O", "O", "Ga", "Ga", "Ga", "Ga", "Ga", "Ga", "O", "O", "O", "O", "O", "O", "O", "O", "O", "Ga", "Ga", "Ga", "Ga", "Ga", "Ga", "O", "O", "O", "O", "O", "O", "O", "O", "O", "Ga", "Ga", "Ga", "Ga", "Ga", "Ga", "O", "O", "O", "O", "O", "O", "O", "O", "O", "Ga", "Ga", "Ga", "Ga", "Ga", "Ga", "O", "O", "O", "O", "O", "O", "O", "O", "O", "Ga", "Ga", "Ga", "Ga", "Ga", "Ga", "O", "O", "O", "O", "O", "O", "O", "O", "O", "Ga", "Ga", "Ga", "Ga", "Ga", "Ga", "Ga", "Ga", "Pt", "Pt", "Pt", "Pt", "Ga", "Ga", "Ga", "Ga", "Ga", "Ga", "Ga", "Ga", "Pt", "Pt", "Pt", "Pt", "Ga", "Ga", "Ga", "Ga", "Ga", "Ga", "Ga", "Ga", "Pt", "Pt", "Pt", "Pt"], "cartesian_positions_angstrom": [[-2.861, -0.588, -17.157], [-6.636, -2.695, -16.84], [-6.325, 1.331, -16.732], [-2.667, 3.439, -16.728], [-0.924, 5.07, -15.04], [-4.949, -1.183, -15.094], [-1.623, 1.053, -15.144], [-2.37, 7.148, -14.88], [-4.192, 4.878, -14.772], [-7.216, 3.071, -14.54], [-6.632, -3.201, -14.315], [-6.026, 0.83, -14.207], [-2.317, 3.302, -14.157], [-0.128, 2.909, -12.744], [-4.18, 2.091, -13.317], [-2.462, -1.368, -12.511], [-7.22, 4.361, -12.028], [-5.131, 0.036, -11.989], [-2.568, 4.253, -11.88], [-4.097, 1.536, -11.374], [-4.057, -1.391, -11.387], [-1.613, -0.061, -11.405], [-1.777, 5.901, -11.256], [-6.536, 2.837, -11.236], [-4.273, 4.296, -11.207], [-6.847, -0.124, -11.279], [-6.692, -2.68, -11.179], [-1.499, 2.851, -11.151], [-2.453, 1.385, -10.374], [-0.008, 5.785, -10.371], [-4.979, -2.823, -10.352], [-4.994, 2.921, -9.971], [-0.014, 2.878, -9.774], [-2.463, 7.155, -9.678], [-3.245, 0.102, -9.066], [-5.927, 1.439, -9.072], [-3.269, 2.732, -9.035], [-3.471, 5.758, -8.986], [-5.727, -1.524, -9.007], [-0.739, 7.076, -8.984], [-0.978, 1.413, -8.974], [-0.775, 4.466, -8.991], [-5.736, 4.458, -8.985], [-4.987, 0.037, -8.149], [-2.517, 4.278, -8.137], [-7.439, 4.32, -8.124], [-2.475, 1.442, -7.541], [-4.989, -2.877, -7.528], [-0.01, 5.747, -7.532], [-4.222, 1.31, -6.775], [-4.219, -1.302, -6.764], [-1.514, -0.012, -6.755], [-4.003, 4.309, -6.752], [-1.728, 3.008, -6.758], [-6.496, -0.001, -6.761], [-6.713, 2.999, -6.756], [-1.75, 5.63, -6.753], [-6.721, -2.995, -6.739], [0.001, 2.884, -5.89], [-2.493, -1.438, -5.894], [-4.982, 2.872, -5.902], [-4.98, -0.005, -5.302], [-7.478, -4.317, -5.29], [-2.495, 4.322, -5.296], [-3.244, -0.124, -4.508], [-0.762, 1.571, -4.506], [-3.469, 2.871, -4.512], [-5.737, 4.189, -4.508], [-3.256, 5.888, -4.505], [-5.962, -1.442, -4.508], [-0.753, 4.192, -4.509], [-5.743, 1.566, -4.514], [-0.976, 7.189, -4.505], [-2.492, 1.439, -3.657], [-4.984, -2.878, -3.657], [0.0, 5.755, -3.657], [0.0, 2.878, -3.064], [-2.492, -1.439, -3.064], [-4.984, 2.878, -3.064], [-6.72, 0.128, -2.24], [-1.736, 2.75, -2.24], [-6.498, -2.878, -2.24], [-1.736, 0.128, -2.24], [-4.228, -1.567, -2.24], [-1.513, 5.755, -2.24], [-4.228, 4.445, -2.24], [-6.72, 2.75, -2.24], [-4.005, 1.439, -2.24], [-4.984, 0.0, -1.417], [-7.476, -4.316, -1.417], [-2.492, 4.316, -1.417], [-2.492, 1.439, -0.823], [-4.984, 5.755, -0.823], [-7.476, 1.439, -0.823], [-0.757, 1.311, 0.0], [-5.741, -1.311, 0.0], [-0.979, 4.316, 0.0], [-3.249, 5.627, 0.0], [-0.757, 7.322, 0.0], [-3.471, 0.0, 0.0], [-5.741, 1.311, 0.0], [-3.249, 3.006, 0.0], [-5.963, 4.316, 0.0], [0.0, 2.878, 0.823], [-2.492, -1.439, 0.823], [-4.984, 2.878, 0.823], [-4.984, 0.0, 1.417], [-7.476, -4.316, 1.417], [-2.492, 4.316, 1.417], [-4.228, 1.567, 2.24], [-6.72, -0.128, 2.24], [-4.005, -1.439, 2.24], [-6.72, -2.75, 2.24], [-1.736, -0.128, 2.24], [-6.498, 2.878, 2.24], [-1.736, 5.884, 2.24], [-4.228, 4.188, 2.24], [-1.513, 2.878, 2.24], [-2.492, 1.439, 3.064], [-4.984, -2.878, 3.064], [0.0, 5.755, 3.064], [0.0, 2.878, 3.657], [-2.492, -1.439, 3.657], [-4.984, 2.878, 3.657], [-5.738, -1.572, 4.491], [-3.252, 0.126, 4.501], [-5.963, 1.448, 4.483], [-0.766, 7.064, 4.504], [-5.73, 4.443, 4.497], [-0.972, 1.438, 4.502], [-3.251, 2.753, 4.506], [-0.763, 4.443, 4.501], [-3.469, 5.754, 4.503], [-4.998, 0.004, 5.285], [-7.462, -4.321, 5.31], [-2.497, 4.317, 5.324], [-2.483, 1.442, 5.887], [-4.975, -2.88, 5.886], [-0.016, 5.752, 5.902], [-6.485, 0.008, 6.694], [-6.737, 3.001, 6.726], [-1.738, 3.0, 6.748], [-4.206, 1.315, 6.738], [-6.698, -3.014, 6.751], [-1.515, 0.008, 6.741], [-4.203, -1.337, 6.766], [-1.762, 5.61, 6.773], [-4.009, 4.327, 6.796], [0.002, 2.888, 7.514], [-4.996, 2.859, 7.54], [-2.466, 7.209, 7.541], [-4.935, 0.061, 8.118], [-0.073, 8.574, 8.161], [-2.452, 4.275, 8.196], [-5.953, -1.376, 8.864], [-5.759, 4.086, 8.944], [-5.724, 1.565, 8.959], [-1.003, 7.102, 8.97], [-0.708, 1.533, 8.999], [-0.726, 4.213, 8.998], [-3.421, 2.894, 9.084], [-3.26, -0.175, 9.037], [-3.318, 5.791, 9.21], [-5.13, -2.91, 9.397], [-7.404, 1.416, 9.926], [-2.398, 1.41, 10.07], [-7.355, -1.489, 10.341], [-2.582, -1.46, 10.378], [-4.906, 2.876, 10.392], [-6.13, -2.846, 11.014], [-1.687, -0.037, 11.187], [-3.982, 1.476, 11.187], [-6.668, 0.033, 11.208], [-1.499, 2.704, 11.216], [-6.584, 2.725, 11.23], [-1.496, 5.878, 11.368], [-3.981, 4.14, 11.895], [-3.98, -1.37, 11.955], [-5.063, 0.313, 12.061], [-1.999, 4.21, 12.101], [-0.55, 7.605, 12.219], [-4.994, 5.685, 12.427], [-3.57, -1.061, 14.001], [-3.942, 3.304, 13.853], [-0.017, 5.464, 14.111], [-0.073, 1.197, 14.26], [-1.408, 3.422, 14.442], [-5.013, 1.08, 14.442], [-1.13, 7.608, 14.642], [-5.059, 5.501, 14.853], [-2.573, 1.207, 15.252], [-6.312, -0.942, 15.206], [-2.53, 5.44, 15.534], [-6.134, 3.18, 15.577], [-1.018, 7.188, 17.203], [-4.72, 4.951, 17.321], [-1.132, 3.044, 17.01], [-4.851, 0.897, 17.038], [-2.282, 5.079, 18.124], [-6.045, 2.913, 18.169], [-2.32, 0.81, 17.747], [-6.006, -1.454, 17.621], [0.13, 0.836, 18.39], [-3.57, -1.303, 18.402], [0.288, 4.923, 18.669], [-3.48, 2.825, 18.797], [-1.964, 4.427, 20.558], [-5.606, 2.296, 20.581], [-2.073, 0.406, 20.272], [-5.804, -1.789, 20.203], [-3.226, 2.435, 21.509], [0.51, 4.552, 21.215], [-3.253, -1.955, 20.822], [0.525, 0.202, 20.795]]}, "structure_relaxed_in_r2scan": {"lattice_angstrom": [[0.0, 8.633, 0.0], [-7.476, -4.317, 0.0], [2.256, -1.189, 38.604]], "species": ["Ga", "Ga", "Ga", "Ga", "Ga", "Ga", "Ga", "Pt", "Ga", "Ga", "Pt", "Pt", "Pt", "Ga", "Ga", "Ga", "Ga", "Ga", "Ga", "O", "O", "O", "O", "O", "O", "O", "O", "O", "Ga", "Ga", "Ga", "Ga", "Ga", "Ga", "O", "O", "O", "O", "O", "O", "O", "O", "O", "Ga", "Ga", "Ga", "Ga", "Ga", "Ga", "O", "O", "O", "O", "O", "O", "O", "O", "O", "Ga", "Ga", "Ga", "Ga", "Ga", "Ga", "O", "O", "O", "O", "O", "O", "O", "O", "O", "Ga", "Ga", "Ga", "Ga", "Ga", "Ga", "O", "O", "O", "O", "O", "O", "O", "O", "O", "Ga", "Ga", "Ga", "Ga", "Ga", "Ga", "O", "O", "O", "O", "O", "O", "O", "O", "O", "Ga", "Ga", "Ga", "Ga", "Ga", "Ga", "O", "O", "O", "O", "O", "O", "O", "O", "O", "Ga", "Ga", "Ga", "Ga", "Ga", "Ga", "O", "O", "O", "O", "O", "O", "O", "O", "O", "Ga", "Ga", "Ga", "Ga", "Ga", "Ga", "O", "O", "O", "O", "O", "O", "O", "O", "O", "Ga", "Ga", "Ga", "Ga", "Ga", "Ga", "O", "O", "O", "O", "O", "O", "O", "O", "O", "Ga", "Ga", "Ga", "Ga", "Ga", "Ga", "O", "O", "O", "O", "O", "O", "O", "O", "O", "Ga", "Ga", "Ga", "Ga", "Ga", "Ga", "Ga", "Ga", "Pt", "Pt", "Pt", "Pt", "Ga", "Ga", "Ga", "Ga", "Ga", "Ga", "Ga", "Ga", "Pt", "Pt", "Pt", "Pt", "Ga", "Ga", "Ga", "Ga", "Ga", "Ga", "Ga", "Ga", "Pt", "Pt", "Pt", "Pt"], "cartesian_positions_angstrom": [[-3.025, -0.618, -17.122], [-6.775, -2.711, -16.903], [-6.502, 1.37, -16.709], [-2.845, 3.45, -16.772], [-1.05, 5.011, -15.098], [-4.988, -1.261, -15.122], [-1.769, 1.002, -15.142], [-2.449, 7.077, -14.854], [-4.268, 4.869, -14.717], [-7.328, 2.882, -14.378], [-6.689, -3.448, -14.47], [-6.12, 0.687, -14.175], [-2.518, 3.258, -14.196], [-0.082, 2.969, -13.617], [-4.441, 2.194, -13.158], [-2.461, -1.402, -12.482], [-7.235, 4.427, -12.014], [-5.19, -0.052, -11.953], [-2.506, 4.181, -11.867], [-4.164, 1.49, -11.317], [-4.03, -1.411, -11.326], [-1.623, -0.088, -11.368], [-1.768, 5.869, -11.258], [-6.531, 2.884, -11.198], [-4.214, 4.248, -11.149], [-6.811, -0.071, -11.122], [-6.608, -2.722, -11.142], [-1.546, 2.803, -11.111], [-2.472, 1.382, -10.359], [0.002, 5.806, -10.342], [-4.954, -2.869, -10.311], [-4.993, 2.912, -9.918], [-0.005, 2.874, -9.906], [-2.473, 7.164, -9.694], [-3.249, 0.1, -9.024], [-5.937, 1.475, -8.97], [-3.278, 2.722, -8.964], [-3.452, 5.762, -8.948], [-5.724, -1.541, -8.961], [-0.759, 7.082, -8.962], [-0.976, 1.414, -8.958], [-0.772, 4.454, -8.944], [-5.715, 4.439, -8.913], [-5.0, 0.024, -8.142], [-2.496, 4.276, -8.134], [-7.449, 4.329, -8.126], [-2.48, 1.446, -7.544], [-4.992, -2.869, -7.519], [-0.009, 5.74, -7.532], [-4.22, 1.298, -6.731], [-4.22, -1.304, -6.723], [-1.52, -0.001, -6.727], [-4.002, 4.318, -6.717], [-1.735, 3.003, -6.718], [-6.495, 0.003, -6.718], [-6.725, 2.999, -6.718], [-1.741, 5.631, -6.711], [-6.72, -3.001, -6.705], [-0.001, 2.883, -5.891], [-2.49, -1.436, -5.89], [-4.983, 2.871, -5.906], [-4.982, -0.001, -5.303], [-7.475, -4.317, -5.298], [-2.497, 4.319, -5.301], [-3.25, -0.127, -4.481], [-0.758, 1.567, -4.48], [-3.472, 2.874, -4.484], [-5.739, 4.188, -4.483], [-3.25, 5.884, -4.478], [-5.962, -1.44, -4.482], [-0.759, 4.19, -4.482], [-5.74, 1.568, -4.486], [-0.977, 7.196, -4.478], [-2.492, 1.439, -3.657], [-4.984, -2.878, -3.657], [0.0, 5.755, -3.657], [0.0, 2.878, -3.064], [-2.492, -1.439, -3.064], [-4.984, 2.878, -3.064], [-6.72, 0.128, -2.24], [-1.736, 2.75, -2.24], [-6.498, -2.878, -2.24], [-1.736, 0.128, -2.24], [-4.228, -1.567, -2.24], [-1.513, 5.755, -2.24], [-4.228, 4.445, -2.24], [-6.72, 2.75, -2.24], [-4.005, 1.439, -2.24], [-4.984, 0.0, -1.417], [-7.476, -4.316, -1.417], [-2.492, 4.316, -1.417], [-2.492, 1.439, -0.823], [-4.984, 5.755, -0.823], [-7.476, 1.439, -0.823], [-0.757, 1.311, 0.0], [-5.741, -1.311, 0.0], [-0.979, 4.316, 0.0], [-3.249, 5.627, 0.0], [-0.757, 7.322, 0.0], [-3.471, 0.0, 0.0], [-5.741, 1.311, 0.0], [-3.249, 3.006, 0.0], [-5.963, 4.316, 0.0], [0.0, 2.878, 0.823], [-2.492, -1.439, 0.823], [-4.984, 2.878, 0.823], [-4.984, 0.0, 1.417], [-7.476, -4.316, 1.417], [-2.492, 4.316, 1.417], [-4.228, 1.567, 2.24], [-6.72, -0.128, 2.24], [-4.005, -1.439, 2.24], [-6.72, -2.75, 2.24], [-1.736, -0.128, 2.24], [-6.498, 2.878, 2.24], [-1.736, 5.884, 2.24], [-4.228, 4.188, 2.24], [-1.513, 2.878, 2.24], [-2.492, 1.439, 3.064], [-4.984, -2.878, 3.064], [0.0, 5.755, 3.064], [0.0, 2.878, 3.657], [-2.492, -1.439, 3.657], [-4.984, 2.878, 3.657], [-5.735, -1.568, 4.473], [-3.252, 0.127, 4.481], [-5.964, 1.444, 4.466], [-0.764, 7.065, 4.489], [-5.734, 4.445, 4.478], [-0.974, 1.434, 4.486], [-3.249, 2.752, 4.487], [-0.767, 4.445, 4.483], [-3.47, 5.752, 4.485], [-4.996, 0.005, 5.29], [-7.461, -4.32, 5.315], [-2.5, 4.316, 5.324], [-2.482, 1.438, 5.89], [-4.977, -2.878, 5.885], [-0.017, 5.754, 5.905], [-6.493, 0.002, 6.669], [-6.73, 3.005, 6.701], [-1.736, 3.002, 6.724], [-4.21, 1.312, 6.713], [-6.706, -3.007, 6.719], [-1.518, 0.0, 6.726], [-4.202, -1.329, 6.737], [-1.766, 5.614, 6.748], [-4.011, 4.324, 6.761], [-0.002, 2.887, 7.511], [-4.991, 2.858, 7.547], [-2.474, 7.204, 7.553], [-4.94, 0.064, 8.115], [-0.074, 8.577, 8.163], [-2.455, 4.277, 8.185], [-5.956, -1.38, 8.833], [-5.758, 4.111, 8.909], [-5.731, 1.571, 8.918], [-1.0, 7.106, 8.943], [-0.72, 1.541, 8.975], [-0.728, 4.226, 8.97], [-3.43, 2.891, 9.034], [-3.264, -0.174, 9.02], [-3.324, 5.824, 9.133], [-5.132, -2.901, 9.416], [-7.394, 1.43, 9.912], [-2.405, 1.408, 10.066], [-7.368, -1.458, 10.329], [-2.603, -1.47, 10.382], [-4.888, 2.928, 10.403], [-6.164, -2.806, 10.996], [-1.696, -0.043, 11.164], [-3.998, 1.482, 11.151], [-6.65, 0.056, 11.173], [-1.518, 2.726, 11.186], [-6.596, 2.746, 11.177], [-1.506, 5.875, 11.343], [-4.002, 4.251, 11.643], [-3.998, -1.375, 11.938], [-5.06, 0.333, 12.07], [-2.102, 4.205, 12.077], [-0.551, 7.601, 12.197], [-5.014, 5.661, 12.406], [-3.566, -1.05, 13.985], [-3.918, 3.326, 14.098], [0.021, 5.48, 14.057], [-0.08, 1.233, 14.118], [-1.44, 3.459, 14.455], [-4.993, 1.038, 14.485], [-1.091, 7.643, 14.63], [-5.096, 5.5, 14.844], [-2.537, 1.182, 15.214], [-6.381, -0.959, 15.174], [-2.518, 5.526, 15.479], [-6.149, 3.156, 15.596], [-0.989, 7.166, 17.186], [-4.709, 4.922, 17.322], [-1.095, 2.987, 17.02], [-4.809, 0.849, 17.084], [-2.23, 5.058, 18.033], [-5.975, 2.865, 18.204], [-2.276, 0.774, 17.737], [-5.992, -1.48, 17.575], [0.183, 0.792, 18.399], [-3.546, -1.343, 18.418], [0.328, 4.907, 18.63], [-3.403, 2.832, 18.793], [-1.916, 4.51, 20.479], [-5.542, 2.334, 20.621], [-2.028, 0.439, 20.292], [-5.775, -1.75, 20.184], [-3.149, 2.506, 21.488], [0.546, 4.601, 21.188], [-3.229, -1.863, 20.861], [0.558, 0.23, 20.815]]}}], "notes_on_the_results": {"notes": ["the search could add or remove atoms at the chemical potentials given, as if from a reservoir, and the interface energy includes what that gained; had the two crystals been their only source, with pure elements left over, the same cells would give 1.30 J/m², or less if those elements reacted in turn"]}, "run_times": ["structure search with the learned potential PET-MAD (214 atoms): 1,275 s on 16 vCPUs (Intel Xeon).", "r²SCAN relaxation in our DFT code (214 atoms): 724 s on 16 vCPUs (AMD EPYC).", "r²SCAN single point in our DFT code (214 atoms): 1,424 s on 16 vCPUs (AMD EPYC)."]}